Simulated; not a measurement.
{"formula": "UTeBr", "space_group": "Pmmn", "property": "refractive index and optical absorption", "method": {"name": "r²SCAN+rVV10 by independent particles, moved to HSE06's gap, without excitons, local fields, phonons or spin–orbit coupling", "program": "dft", "known_error": "We have no test on magnets, and in our tests on 54 other crystals with direct gaps over 1.2 eV, it missed the refractive index measured below the gap by 3% on average."}, "notes": ["Spin–orbit coupling, which is left out, splits a partly filled f shell, and may change the gap and this spectrum markedly.", "The onsets share the error of HSE06's gap. We have no test on such magnets, and in our tests on four magnetic dioxides of actinides HSE06 missed the measured gap by 0.3 eV on average.", "The remaining notes are on the crystal's structure and ground state.", "A partly filled 5f shell has several states in r²SCAN, and a calculation can end in one that is up to 0.1 eV per atom above the lowest, with another gap and another ranking of the magnetic orders.", "The ground state's moments on uranium are the spins alone, without the orbital moments that spin–orbit coupling brings. The real moments on uranium, and their order, may be quite different, or they may vanish.", "r²SCAN puts the filled 5f levels of uranium too high and the empty ones too low, so the real gap may be much wider than r²SCAN's.", "With spin–orbit coupling a gap in r²SCAN+rVV10 is usually too narrow, so it needn't be nearer the real one than the gap without.", "r²SCAN+rVV10 can choose the wrong magnetic order, or give one to a crystal that really has none."], "caution": "Some of these results are doubtful; see the notes after them.", "values": {"refractive_index_at_long_wavelengths": 2.47, "electronic_permittivity": 6.12, "refractive_index_at_589_nm": 2.23, "refractive_index_at_589_nm_by_polarisation": {"along a": 1.79, "along b": 2.65, "along c": 2.27}, "birefringence_at_long_wavelengths": 0.344, "birefringence_at_589_nm": 0.696, "abbe_number": null, "onset_of_direct_absorption_at_1_per_μm_eV": 1.7, "onset_above_band_gap_eV": 0.04, "onset_of_direct_absorption_at_10_per_μm_eV": 1.76, "direct_absorption_at_589_nm_per_μm": 22, "efficiency_of_an_ideal_solar_cell_0.5_μm_thick_by_direct_absorption_percent": 28.1}, "structure": {"origin_choice": 2, "cell": {"a": 4.422, "b": 6.243, "c": 8.19}, "sites": [["U", "2a", 0.25, 0.25, 0.1599], ["Te", "2b", 0.25, 0.75, 0.1202], ["Br", "2b", 0.25, 0.75, 0.6061]], "relaxed_in": "r²SCAN+rVV10", "starting_structure": "a guess, made by putting other elements into a known structure and scaling its cell"}, "ground_state": {"method": "r²SCAN+rVV10", "program": "dft", "energy_above_hull_meV_per_atom": 99, "magnetic_order": "antiferromagnetic"}, "notes_on_the_results": {"notes": ["Every transition is moved up by 0.97 eV, which makes the least direct gap 1.70 eV, as in HSE06. The band gap in HSE06 is 1.66 eV, and without phonons nothing is absorbed between the two.", "The transition across r²SCAN+rVV10's least direct gap is weak: its Kane energy 2|p|²/m is 0.30 eV, as a mean over polarisations (0.90 along a, 0.00 along b and 0.00 along c). The first transition at that point whose mean Kane energy is 1 eV or more lies 2.30 eV higher. But absorption is strong just above that gap, so the transition across the least direct gap doesn't describe the edge.", "The polarisations' onsets lie close together: their spread, from where one reaches 1 per μm to where all do, is 0.08 eV.", "Up to 9 eV, the mean ε₂, smoothed by 0.1 eV, has peaks of 5.2 at 2.0 eV, 7.0 at 4.2 eV and 7.2 at 8.0 eV.", "Light of 589 nm lies above the direct gap, so the index there is the real part of a complex one, which we haven't tested and which can change fast with the wavelength. The mean index doesn't rise from 656 nm to 486, where it is 2.92 and 2.28, so it has no Abbe number.", "Sunlight (AM1.5G) offers 23.6 mA/cm² above the band gap of 1.66 eV, of which a film 500 nm thick on a mirror, with no reflection at its front, absorbs 22.4. With only the radiative loss of a perfect absorber with that gap, a film's efficiency would be 28.1%. That is as uncertain as the absorption near the edge.", "The shift exceeds the gap that it corrects, so the strength of the absorption near the edge is uncertain. Where that absorption is strong, the index is uncertain too, even at long wavelengths. In a magnet one shift for all transitions is crude, and those within an ion's own shell, which colour many such crystals, are missing. Its magnetic order, with its orbitals, has less symmetry than the given structure, and so adds to any difference between polarisations. Domains, or warmth, would average that part out. Local fields would lower the index and the absorption most for light polarised perpendicular to its layers. In our tests on four layered semiconductors, that index less the one within the layers was 0.2 to 0.6 too high, so a large birefringence may be half the real one, and a small one many times too small or of the wrong sign. With uranium, spin–orbit coupling could lower the edge by anything from almost nothing to about 1.2 eV, and no value from this spectrum is corrected for that. If p, d or f levels of uranium and Te form a band edge, spin–orbit coupling mixes them, which can brighten a weak or forbidden transition, though not one that parity forbids. r²SCAN+rVV10 misplaces the f levels of uranium, so the transitions from or to them are unreliable.", "The order of its spins splits polarisations that the given structure makes alike, so the spread of the onsets is unsure, and the birefringence may owe something to that order.", "The remaining notes are on the crystal's structure and ground state.", "In its magnetic order, a distortion shifts atoms by up to 0.01 Å, which is averaged out in the structure that is given."]}, "run_times": {"this_property": ["HSE06 single point with band energies, 2 runs (12 atoms, 18 k-points, bands at 10 k-points, spin-polarised): 8.9 to 15 min each on 16 vCPUs (AMD EPYC).", "PBEsol+U single point, with its SCF unconverged (12 atoms, 8 k-points, spin-polarised): 3.8 min on 4 vCPUs (Intel Xeon).", "PBEsol+U single point, 2 runs (12 atoms, 8 k-points, spin-polarised): 9 s to 4.9 min each on 4 vCPUs.", "PBEsol+U search for the lowest filling of the orbitals (12 atoms, 8 k-points, spin-polarised, light settings): 81 s on 4 vCPUs (AMD EPYC).", "r²SCAN+rVV10 single point with independent-particle optics, 2 runs (12 atoms, 96 k-points, spin-polarised): 8.2 min (1 k-point for the optics, 69 empty bands) and 33 min (125 empty bands, k·p interpolation between the k-points) on 16 vCPUs.", "Together these used 18 vCPU-hours."]}}